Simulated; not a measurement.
{"formula": "Ce3ThU2N6", "space_group": "C2/m", "property": "relaxed structure and formation energy", "method": {"name": "r²SCAN", "program": "dft", "known_error": "On compounds of Pa to Cm in our tests, with or without rVV10, it missed over 50 measured formation enthalpies by 0.07 to 0.08 eV per atom and 147 volumes by 2.2% on average. Its competing phases and elements may have used any of our builds. Put on one zero, their energies agreed within 0.13 meV per atom in nine of ten, but about one magnetic run in fifty ended in another state."}, "notes": ["A learned potential took the relaxation's first steps, and DFT finished it. No distortion of lower symmetry was looked for, except any that an order of spins or orbitals brings, so the crystal may be unstable against one.", "The values with spin–orbit coupling rest on a further run, with no atom moved and the spins started along c. All the others leave it out. With Pa to Cm we haven't tested the coupling's effect on the formation energy against measurement, and it can differ much between functionals and between programs.", "The hull is built from a list of measured and predicted phases of these elements, in the same method. Most of those were relaxed by a learned potential and then loosely by DFT, which in a few left the potential's cell as it was.", "In our tests the cohesive energies of Th to Cm missed by up to 1 eV per atom.", "The states at the Fermi level are averaged over about 0.1 eV.", "A label such as Ce1 counts that element's sites, in the structure's order.", "The formation energy is relative to fcc Ce, fcc Th, α-U and N₂ molecules.", "Our list of phases has no other structure of this formula, so none was compared.", "r²SCAN leaves the 4f electron of trivalent Ce at the Fermi level, which can make an insulator a metal. A partly filled 4f shell has several states in r²SCAN, and a calculation can end in one that is up to 0.1 eV per atom above the lowest.", "A partly filled 5f shell has several states in r²SCAN, and a calculation can end in one that is up to 0.1 eV per atom above the lowest, with another gap and another ranking of the magnetic orders. In our tests, r²SCAN's volumes for metals with moments on uranium ran from 4% too small to 7% too large. In our tests against measurement, r²SCAN bound U₂N₃ too strongly, by 0.12 to 0.15 eV per atom, though it had UN's formation energy right.", "The moments on uranium are the spins alone, without the orbital moment, which opposes the spin and is usually as large or larger. The real moments on uranium, and their order, may be quite different, and in many such metals they vanish.", "Thorium and uranium have no stable isotopes, so this crystal is radioactive.", "DFT can miss strong correlation in the 5f bands of uranium, so the real states at the Fermi level may be quite different.", "r²SCAN can give a metal moments that are too large, or that the real one lacks, and can choose the wrong order.", "The moment on Ce is the spin alone, without the orbital moment, which opposes the spin and is usually larger."], "caution": "Some of these results are doubtful; see the notes after them.", "structure": {"cell": {"a": 6.189, "b": 10.656, "c": 6.183, "beta": 109.55}, "sites": [["Ce", "2a", 0, 0, 0], ["Ce", "4g", 0, 0.3354, 0], ["Th", "2d", 0, 0.5, 0.5], ["U", "4h", 0, 0.1667, 0.5], ["N", "4i", 0.2216, 0, 0.7175], ["N", "8j", 0.2507, 0.1767, 0.2766]], "relaxed_in": "r²SCAN", "before_relaxation": {"source": "a calculated one from the Alexandria database", "space_group": "C2/m", "cell": {"a": 6.131, "b": 10.602, "c": 6.124, "beta": 109.52}, "sites": [["Ce", "2a", 0, 0, 0], ["Ce", "4g", 0, 0.3349, 0], ["Th", "2d", 0, 0.5, 0.5], ["U", "4h", 0, 0.1669, 0.5], ["N", "4i", 0.2188, 0, 0.7213], ["N", "8j", 0.2475, 0.1769, 0.2738]]}}, "values": {"formation_energy_eV_per_atom": -1.654, "energy_above_hull_meV_per_atom": 6, "cohesive_energy_eV_per_atom": 6.45, "band_gap_eV": 0.0, "states_at_fermi_level_per_eV_per_atom": 0.64, "unenhanced_sommerfeld_coefficient_mJ_per_K2_per_mol_of_atoms": 1.5, "density_g_per_cm3": 10.48, "volume_Å3_per_atom": 16.01, "magnetic_order": "antiferromagnetic", "kind_of_order_is_decided_in_this_method": false, "net_moment_μB_per_formula_unit": 0.0, "formation_energy_with_spin_orbit_eV_per_atom": -1.679, "band_gap_with_spin_orbit_eV": 0.0, "states_at_fermi_level_with_spin_orbit_per_eV_per_atom": 0.73, "dimensions_of_bonding": 3, "is_polar": false, "nearest_neighbours_Å": {"U–N": 2.37, "Th–N": 2.52, "Ce–N": 2.53}, "neighbours": {"Ce1": "6 N (2 at 2.56 and 4 at 2.66 Å), 6 Ce (4 at 3.56 and 2 at 3.57 Å), 4 U at 3.57 Å and 2 Th at 3.57 Å [CeN₆ octahedron, angles 84 to 96°]", "Ce2": "6 N (2 at 2.53 and 4 at 2.66 Å), 6 Ce at 3.51 to 3.59 Å, 2 Th at 3.55 Å and 4 U (2 at 3.57 and 2 at 3.58 Å) [CeN₆ octahedron, angles 83 to 98°]", "Th": "6 N (2 at 2.52 and 4 at 2.53 Å), 6 U (2 at 3.55 and 4 at 3.57 Å) and 6 Ce (4 at 3.55 and 2 at 3.57 Å) [ThN₆ octahedron, angles 84 to 96°]", "U": "6 N (2 at 2.37, 2 at 2.38 and 2 at 2.40 Å), 3 Th (1 at 3.55 and 2 at 3.57 Å), 3 U (1 at 3.55 and 2 at 3.57 Å) and 6 Ce (4 at 3.57 and 2 at 3.58 Å) [UN₆ octahedron, angles 83 to 94°]", "N1": "2 U at 2.37 Å, 1 Th at 2.52 Å and 3 Ce (1 at 2.56 and 2 at 2.66 Å)", "N2": "2 U at 2.38 and 2.40 Å, 1 Th at 2.53 Å and 3 Ce (1 at 2.53 and 2 at 2.66 Å)"}, "lowest_mixture_of_other_formulas": [{"formula": "Ce5UN6", "space_group": "C2/m", "share_of_atoms": 0.5, "formation_energy_eV_per_atom": -1.694, "structure_is_from": "Alexandria"}, {"formula": "UN", "space_group": "R-3m", "share_of_atoms": 0.25, "formation_energy_eV_per_atom": -1.516, "structure_is_from": "the Materials Project"}, {"formula": "CeTh2N3", "space_group": "C2/c", "share_of_atoms": 0.25, "formation_energy_eV_per_atom": -1.738, "structure_is_from": "Alexandria"}], "energy_above_that_mixture_meV_per_atom": 6}, "notes_on_the_results": {"notes": ["Through its 6 N, each Ce shares edges with 6 Ce, 2 Th and 4 U, and corners with 2 Th and 4 U. Through its 6 N, Th shares edges with 6 Ce and 6 U, and corners with 6 Ce. Through its 6 N, U shares edges with 6 Ce, 3 Th and 3 U, and corners with 6 Ce.", "The magnetic order is undecided, since the lowest states are too close to rank with confidence."]}, "run_times": {"relaxation_and_ground_state": ["The learned potential PET-OMat, first guess at the structure, which DFT may not use (12 atoms): 9 s on 4 vCPUs (AMD EPYC).", "r²SCAN single point (12 atoms, 60 k-points, spin-polarised): 4.8 min on 4 vCPUs (Intel Xeon).", "r²SCAN relaxation, 5 runs (spin-polarised): from 6.8 min (24 atoms, 108 k-points, 7 steps) to 17 min (12 atoms, 8×8×8 k-mesh, 6 steps) on 16 vCPUs (Intel Xeon), summing to 53 min.", "r²SCAN single point (12 atoms, 192 k-points, light settings): 36 s on 4 vCPUs (Intel Xeon).", "r²SCAN single point, 37 runs (spin-polarised): from 8 s (12 atoms, 192 k-points, light settings) to 3.0 min (24 atoms, 96 k-points, light settings) on 16 vCPUs, summing to 28 min.", "r²SCAN single point with band energies (24 atoms, 256 k-points, bands at 201 k-points, spin-polarised): 2.8 min on 16 vCPUs (Intel Xeon).", "r²SCAN single point with density of states (24 atoms, 48 k-points, 384-point k-mesh for the density of states, spin-polarised): 85 s on 16 vCPUs (Intel Xeon).", "r²SCAN+SOC single point with density of states (24 atoms, 48 k-points, 384-point k-mesh for the density of states): 5.3 min on 16 vCPUs (Intel Xeon).", "Together these used 25 vCPU-hours."]}}